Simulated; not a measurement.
{"formula": "SrWO4", "space_group": "P4/nbm", "property": "point defect", "of": {"defect": "F on O's site"}, "method": {"name": "HSE06 supercell at one k-point, with the atoms held where r²SCAN left them after a search in PBEsol, and corrected for its size", "program": "VASP 6.6.1, with our DFT code for the band gap and the permittivities, and pydefect 0.10.1 for the correction"}, "notes": ["Charges from +1 to −1 were calculated, in a supercell of 48 atoms whose images lie 9.7 Å apart. There, at one mean-value k-point, away from Γ, VASP relaxed twelve defect structures with PBEsol, and then, with r²SCAN, the best at each charge that the defect held. A relaxation stops, often at its first step in the second functional, once it is predicted to gain under 4 meV more in the first or 8 meV in the second, and that gain is counted. One that runs out of steps may have up to 50 meV left. The size correction (after Kumagai and Oba) uses a static permittivity of 8.8 to 9.4 by axis.", "Each charge's spin was chosen at a k-point that splits degenerate levels, and in PBEsol unless another came close there, so a higher one may be the true one. Only the nearest neighbours are listed, so longer bonds may be left out.", "In such a compound of W, HSE06's gap may be too wide as well as too narrow, and the levels' depths err with it.", "The remaining notes are on the crystal's structure and ground state.", "In a wide-gap oxide of Ti, V, Nb, Ta, Mo or W, the gap in r²SCAN is typically 0 to 15% below the measured edge of absorption, by our tests."], "caution": "Some of these results are doubtful; see the notes after them.", "structure": {"origin_choice": 2, "cell": {"a": 5.864, "c": 5.079}, "sites": [["Sr", "2a", 0.25, 0.25, 0], ["W", "2d", 0.75, 0.25, 0.5], ["O", "8m", 0.0825, 0.9175, 0.2777]], "relaxed_in": "r²SCAN", "starting_structure": "a guess, made by putting other elements into another crystal's structure, and relaxing or resizing it with learned potentials"}, "values": {"host_band_gap_eV": 5.34, "stable_charges": null, "transition_levels": [{"charges": "+1/0", "above_valence_band_eV": 4.22, "below_conduction_band_eV": 1.12}, {"charges": "0/-1", "above_valence_band_eV": null, "below_conduction_band_eV": null}]}, "ground_state": {"method": "r²SCAN", "program": "our DFT code", "energy_above_hull_meV_per_atom": 46, "magnetic_order": "none"}, "notes_on_the_results": {"notes": ["VASP then ran HSE06 on three of the defect's structures and on the perfect cell, with the atoms held. Those are the states that were stable in r²SCAN or might become so, and the hybrid hasn't tested any other charge. The valence-band top is the perfect cell's highest level, moved by r²SCAN's step from its k-point to the true top, and the gap of 5.3 eV is HSE06's by our DFT code. These values leave out spin–orbit coupling, which narrows the ground state's gap by 0.03 eV.", "The study in r²SCAN has these doubts. At a charge of −1, but for the move of the conduction-band bottom to HSE06's, electrons are bound hardly more deeply than in the perfect crystal, if at all, and may lie on the host. So that charge isn't counted. Whether a charge more negative than 0 is stable isn't known, since that turns on an energy that this method can't give. The hybrid ran only on its structures, so a level beside a charge of −1 isn't settled here either.", "As the Fermi level rises through the gap, the defect's charge seems to go from +1 to 0, then −1. (+1/0) lies 4.22 eV above the valence-band top and 1.12 eV below the conduction-band bottom. (0/−1) isn't settled, and came out 4.86 eV above the valence-band top and 0.48 eV below the conduction-band bottom.", "Counting from the valence-band top, the study from r²SCAN's energies, in the same gap, has (+1/0) at 4.17 eV; (0/−1) at 4.92 eV. Not all of that study's levels are settled.", "At a charge of +1, it has 1 W at 2.00 Å and 2 Sr at 2.54 Å, where O had 1 W at 1.79 Å and 2 Sr at 2.60 Å, and lies 0.3 Å off the site. At a charge of 0, with one unpaired electron and 60% of the atoms' spin on one W, it has 1 W at 2.03 Å, 1 O at 2.45 Å and 2 Sr at 2.49 Å, where O had 1 W at 1.79 Å, 2 Sr at 2.60 Å and 1 O at 2.64 Å, and lies 0.4 Å off the site. At a charge of −1, with two unpaired electrons and 82% of the atoms' spin on one W, it has 1 W at 2.10 Å and 2 Sr at 2.49 Å, where O had 1 W at 1.79 Å and 2 Sr at 2.60 Å, and lies 0.4 Å off the site.", "At a charge of −1, HSE06 leaves a force of 0.7 eV/Å, net of any in the perfect cell, on an atom, so that state might gain up to some tenths of an eV by relaxing.", "The remaining notes are on the crystal's structure and ground state.", "The crystal's relaxation began in space group P2/c with 12 atoms in the primitive cell, and ended within 0.03 Å of the higher symmetry of space group P4/nbm.", "The crystal lies 46 meV per atom above another structure of this formula, one from the Materials Project in space group I4_1/a."], "on_the_method": {"known_error": "Twenty donors' levels were 0.13 eV from measured ones on average, but the eight deeper than 0.1 eV were 0.3 off and the worst 1.2."}}, "run_times": {"this_property": ["Our DFT code, r²SCAN single point (12 atoms, 48 k-points): 6 s on 4 vCPUs (AMD EPYC).", "Our DFT code, HSE06 single point with band energies (12 atoms, 36 k-points, bands at 1 k-point): 20 s on 16 vCPUs (AMD EPYC).", "Our DFT code, r²SCAN single point with band energies (12 atoms, 108 k-points, bands at 4 k-points): 7 s on 4 vCPUs (AMD EPYC).", "Our DFT code, r²SCAN DFPT Γ-point phonons, permittivity and Born charges with their ground state (12 atoms, 48 k-points, further k-points of its own for the field's response): 15 s on 16 vCPUs (AMD EPYC).", "pydefect, finite-size charge corrections, 14 runs: 2 to 3 s each on 4 vCPUs (AMD EPYC), summing to 30 s.", "Its runs, timed or not, include those on the perfect crystal, and the semilocal search for the defect's structures."]}}